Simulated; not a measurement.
{"material": "amorphous Ge₂₉Sb₂₀Se₅₁", "nominal_atomic_percent": {"Ge": 29.0, "Sb": 20.0, "Se": 51.0}, "how_its_cells_were_made": "A learned potential (a NEP) cooled 6 melts of about 100 atoms (starting temperature 1200 K) at 0.7 K/ps, under 0.3 GPa, and another, PET-MAD, annealed them. VASP, in r²SCAN+rVV10 without spin, then relaxed each glass's atoms and volume at 0 K. The melts were cooled under a load, which was chosen to bring six trial glasses near their measured densities. So fast a quench leaves more disorder than a real glass has, and the composition may really crystallise or unmix.", "cell": "Number 6 of 6. One cell's values scatter about the glass's.", "atoms_in_the_cell": {"Ge": 29, "Sb": 20, "Se": 51}, "structure": {"method": "A learned potential's quench, last relaxed in r²SCAN+rVV10 by our DFT code.", "cubic_cell_side_angstrom": 14.275, "positions_angstrom": {"Ge": [[8.57, 12.77, 4.11], [1.76, 13.11, 1.98], [3.19, 7.4, 7.33], [8.67, 2.48, 4.21], [6.55, 9.03, 4.58], [2.53, 2.17, 5.06], [13.11, 9.43, 9.57], [2.74, 13.34, 12.48], [3.26, 8.73, 5.14], [2.71, 4.28, 8.05], [1.1, 13.61, 6.28], [8.41, 10.23, 7.79], [13.65, 12.55, 7.68], [8.25, 1.94, 1.08], [9.93, 12.84, 1.88], [12.1, 0.95, 0.64], [8.9, 4.21, 7.18], [0.9, 1.12, 9.68], [3.63, 12.66, 0.37], [6.63, 8.95, 13.81], [9.52, 6.04, 14.01], [6.47, 3.27, 14.1], [0.71, 0.21, 13.17], [4.45, 10.35, 0.25], [2.58, 0.14, 8.12], [10.18, 11.68, 8.78], [4.43, 1.86, 14.22], [2.77, 2.82, 1.64], [9.95, 9.37, 2.31]], "Sb": [[10.17, 7.02, 10.02], [1.62, 6.86, 10.6], [5.45, 5.85, 10.07], [2.12, 11.95, 4.43], [7.38, 3.93, 11.66], [11.35, 3.79, 6.18], [7.21, 0.44, 9.07], [9.02, 8.36, 6.01], [0.03, 5.3, 4.44], [11.06, 4.33, 10.75], [13.74, 11.65, 1.64], [6.49, 11.43, 11.01], [12.93, 7.66, 0.51], [8.45, 5.91, 2.22], [2.28, 11.43, 10.63], [5.29, 12.33, 5.61], [2.85, 6.96, 1.43], [3.97, 1.33, 11.61], [11.9, 2.47, 8.65], [13.5, 4.84, 14.06]], "Se": [[7.83, 10.98, 13.13], [12.19, 13.62, 2.66], [3.59, 8.38, 9.47], [3.78, 1.26, 3.3], [12.86, 13.46, 13.29], [7.6, 12.37, 6.93], [9.6, 0.18, 0.01], [10.57, 10.89, 0.62], [5.05, 9.91, 6.54], [7.23, 9.3, 9.63], [1.07, 6.36, 7.95], [11.4, 12.64, 6.96], [13.73, 13.48, 9.9], [7.28, 0.93, 3.08], [6.55, 0.68, 11.62], [9.84, 3.38, 2.28], [7.29, 3.97, 5.44], [3.3, 4.55, 10.63], [0.31, 1.26, 5.12], [0.66, 2.19, 11.85], [6.38, 11.81, 3.31], [0.19, 2.94, 8.36], [8.75, 2.62, 9.02], [9.97, 10.49, 4.4], [0.83, 7.37, 3.06], [14.09, 10.84, 4.13], [12.12, 7.64, 8.36], [7.7, 8.61, 1.84], [10.8, 7.9, 13.31], [7.8, 6.43, 12.38], [11.5, 10.85, 10.56], [11.4, 7.51, 2.68], [0.22, 10.33, 7.82], [9.06, 13.27, 10.25], [13.45, 3.78, 2.69], [6.13, 4.9, 1.53], [1.83, 5.79, 13.65], [4.93, 5.59, 7.41], [3.99, 1.68, 6.98], [4.04, 12.77, 8.98], [13.26, 5.54, 11.43], [5.51, 14.07, 0.6], [0.12, 9.18, 11.53], [10.35, 1.49, 5.53], [10.74, 4.03, 13.76], [4.92, 7.18, 4.2], [0.88, 1.04, 1.19], [2.57, 4.53, 4.96], [4.25, 10.1, 11.98], [2.3, 9.48, 0.86], [8.32, 6.34, 8.19]]}}, "density": {"method": "The volume that VASP's r²SCAN+rVV10 gave after the learned potential's quench.", "known_error": "It was about 4% under the measured density in 32 chalcogenide glasses and films.", "g_per_cm3": 4.89}, "thermal_conductivity": {"method": "Calculated by the harmonic theory of Allen and Feldman, in r²SCAN+rVV10 without spin, by our plane-wave PAW DFT code. That relaxed the cell's atoms again at its volume, to 0.003 eV/Å, and found its force constants by perturbation theory, at 300 eV and Γ. They were interpolated to 4×4×4 wavevectors. The long-ranged forces of the Born charges are left out in this cell, where the filled and empty levels at that k-point, which may be a defect's, lie within 0.5 eV, and the levels there are smeared by 0.05 eV. A mode's diffusivity sums its couplings to the others by the heat flux, and we gave that sum's delta function a Gaussian's standard deviation of 0.38 meV, which is four spacings of the lower half of the modes. The modes have Bose–Einstein statistics, and the structure is frozen at every temperature. Anharmonicity, the long free paths of sound waves, any electrons' heat and a film's interfaces are left out.", "known_error": "It usually reads low, and it failed its check on changes. For about 35 chalcogenide glasses and films at room temperature, it gave a median of about 0.75 of the measured value, and 0.6 to 1.15 for eight in ten. Most bulk selenides read about 0.7, as did Ge₂Sb₂Te₅, the best-measured film, while one laboratory's films and two Te-rich glasses mostly read high. It followed the changes among bulk Ge–Ga–Se glasses, but among like tellurides it did worse than assuming none. Other temperatures are unchecked, and many such glasses soften or crystallise below 600 K.", "at_300_k_w_per_m_k": 0.168, "along_x_y_and_z_at_300_k_w_per_m_k": [0.168, 0.159, 0.178], "by_temperature_w_per_m_k": {"100 K": 0.153, "150 K": 0.162, "200 K": 0.165, "250 K": 0.167, "300 K": 0.168, "400 K": 0.169, "500 K": 0.17, "600 K": 0.17}}, "run_times": ["r²SCAN+rVV10 relaxation, perturbation theory and Allen–Feldman sums in our DFT code (100 atoms): 901 s on 16 vCPUs (AMD EPYC)."]}